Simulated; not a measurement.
{"formula": "La2MoN3", "space_group": "Immm", "property": "Bader charges", "method": {"name": "r²SCAN, with Bader's analysis of the density", "program": "our DFT code", "known_error": "In our tests on over 100 crystals, our DFT code's and VASP's mean charges of an element differed by 0.01 e in the median, and by about 0.3 e at most, in perchlorates, where our DFT code's match a calculation with all the electrons."}, "notes": ["Sites are numbered by element in the order of the structure's list, and are given only where an element's atoms differ by 0.05 e or more.", "A Bader charge is not an oxidation state: in a salt it's usually smaller, and in an alloy it also counts how the atoms share the space.", "Our own script averages the atoms' charges, and gives any maximum of the density on a bond between two like atoms of a non-metal or metalloid to those atoms.", "Electrons between the atoms, as in an electride, count as an atom's unless the density has a maximum there."], "structure": {"cell": {"a": 3.629, "b": 4.018, "c": 13.043}, "sites": [["La", "4i", 0, 0, 0.3538], ["Mo", "2a", 0, 0, 0], ["N", "2d", 0.5, 0, 0.5], ["N", "4i", 0, 0, 0.1552]], "relaxed_in": "r²SCAN", "starting_structure": "a calculated one from the Alexandria database"}, "values": {"mean_charges_e": {"La": 1.79, "Mo": 1.32, "N": -1.63}, "charges_of_unlike_sites_e": {"N1": -1.57, "N2": -1.66}, "mean_basin_volumes_Å3": {"La": 19.2, "Mo": 15.3, "N": 13.8}}, "ground_state": {"method": "r²SCAN", "program": "our DFT code", "energy_above_hull_meV_per_atom": 39, "magnetic_order": "none"}, "run_times": {"this_property": ["Our DFT code, r²SCAN single point with Bader charges (6 atoms, 972 k-points): 17 s on 4 vCPUs (AMD EPYC)."]}}